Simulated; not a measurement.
{"material": "amorphous SiO₂/largely crystalline HfO₂ with an oxide layer of 75% C and 25% Lu", "family": "dipole layers between amorphous silica and largely crystalline hafnia", "design": {"dopant": "Lu", "codopant": "C", "share": 75}, "added_cations_1e14_per_cm2": {"C": 5.44, "Lu": 1.81}, "method": "Learned potentials made this structure. NEP89 quenched the two films, and PET-MAD relaxed them, and then, with every mass set to 25 u, melted the middle of the stack at 5000 K, held it at 3200 K for 4.5 ps, cooled it to 1400 K in 9 ps and then to 100 K, and relaxed it. r²SCAN at 500 eV (PAW, Γ point, dipole correction) then relaxed it for up to 12 steps, towards 0.12 eV/Å. Atoms tagged 0 stayed where the potentials put them, and those tagged 2 moved as one body. The undoped stacks' and crystalline oxides' values were calculated beforehand in the DFT code, with the same PAW files. A threshold shift is the vacuum step of a blank, which is the same stack with a layer of HfO₂, less this stack's. In trials with C alone, no chain of bonds joined the silica to the hafnia in 12 of 16 cells. The shift of such a cell is that of two separate faces with the oxide between them, and not of a bonded gate stack. About half of the carbon was free CO₂.", "check_against_measurements": "This method missed its check: for six elements, differences between mean shifts were 0.32 V off, where 0.25 was allowed and predicting no change gives 0.44. That supports a large change's direction, and not its size. The other quantities are unchecked. No measured shift was compared for C. No measured shift was compared for Lu.", "limits": "There is no silicon channel, gate metal or fixed charge, and the layer was put at the interface by hand. The potentials have no explicit long-range electrostatics. PET-MAD's energies favour large dipoles more than r²SCAN's do, so it probably exaggerates differences between layers. The slab's free faces can set its gap. The melt's height is fixed by an assumed volume for each oxide, which the added thickness mostly repeats.", "note": "This is one small glass. Its step scatters from glass to glass by 0.6 to 1.2 V, depending on the layer, so only the mean of many is a prediction. A state's shares are as the DFT code divides it among the atoms, and another division would give other shares.", "zero_of_the_shifts": "The blank only adds HfO₂ to HfO₂, which should shift nothing, yet its vacuum step lies 0.26 ± 0.05 V from that of the stack with no layer, for an unknown cause. So the zero of these shifts is unsure by about that much, and those from the blank were mostly more negative than the measured ones.", "threshold_shift_of_all_cells_V": {"mean": -0.466, "standard_error": 0.112, "cells": 119, "mean_from_the_stack_with_no_layer": -0.196}, "r2SCAN": {"vacuum_step_hafnia_less_silica_eV": -1.767, "slab_gap_eV": 3.673, "highest_filled_state_shares": {"O": 0.88, "Si": 0.02, "Hf": 0.0, "C": 0.0, "Lu": 0.09}, "lowest_empty_state_shares": {"O": 0.41, "Si": 0.0, "Hf": 0.59, "C": 0.0, "Lu": 0.0}, "threshold_shift_V": -0.232, "largest_force_left_eV_per_angstrom": 0.366, "dopants": {"C": {"effective_coordination_number": 2.3, "oxygen_bond_angstrom": 1.199, "share_of_its_oxygens_on_Si": 0.07, "share_of_its_oxygens_on_Hf": 0.29}, "Lu": {"effective_coordination_number": 5.08, "oxygen_bond_angstrom": 2.177, "share_of_its_oxygens_on_Si": 0.45, "share_of_its_oxygens_on_Hf": 0.45}}, "Si_O_Si_bridges": 45, "oxygens_on_one_Si": 6, "O_O_bonds": 0}, "HSE06_on_that_structure": {"vacuum_step_hafnia_less_silica_eV": -1.903, "slab_gap_eV": 4.74}, "structure_from_the_learned_potentials": {"cell_angstrom": [10.5, 10.5, 30.0], "elements": "O O O O Si O O Si O O O Si O O Si O O Si O O O O O O O O O O Si O Si O Si O O Si O Si O O O O Si O Si O O Si O O Si Si Si O O Si O O O O O Si Si O Si Si O Si Si Si O O O O O O O O O O O Hf Hf O Hf Hf O O O O O O O O O O O O O Hf O Hf O Hf O O O Hf O O O O Hf O O O O O Hf O Hf O Hf Hf Hf Hf Hf Hf Hf Hf O O O Hf Hf O O Hf O O O Hf O Hf O O O C Lu O C O C C O C O O O Lu C O O O O O O", "tags": "10111101010011110011001101001001100010001001010101010111000000010100100111211111222121211122212122222212121112221111221211211111212212222222111211111111111111111111111", "positions_angstrom": [[0.855, 1.788, 9.925], [8.316, 8.392, 5.394], [3.721, 1.682, 12.669], [3.562, 1.456, 15.352], [2.847, 1.134, 13.972], [2.466, 5.136, 16.128], [6.318, 6.711, 5.215], [4.876, 0.828, 11.952], [1.421, 1.264, 5.469], [6.737, 10.248, 9.864], [6.534, 1.057, 5.894], [5.37, 5.598, 5.907], [5.098, 8.353, 9.618], [4.292, 5.866, 9.865], [9.54, 7.569, 10.546], [1.381, 1.8, 13.817], [9.181, 1.003, 5.535], [1.27, 0.757, 8.766], [7.956, 10.162, 12.159], [8.675, 1.327, 10.198], [0.269, 9.429, 5.67], [5.67, 9.144, 5.702], [9.447, 7.931, 12.14], [2.829, 7.515, 8.554], [2.613, 5.385, 7.51], [2.95, 8.021, 11.033], [7.86, 4.992, 8.071], [8.038, 2.604, 7.252], [8.965, 9.231, 13.009], [3.978, 0.631, 5.67], [2.709, 4.539, 6.126], [9.024, 6.122, 10.061], [4.451, 7.306, 10.688], [3.137, 3.019, 6.423], [5.168, 0.045, 7.967], [8.206, 8.943, 8.294], [1.533, 9.792, 9.452], [0.126, 0.5, 6.053], [1.202, 4.577, 5.534], [2.591, 0.856, 7.839], [2.653, 10.014, 13.99], [9.595, 8.329, 7.716], [6.825, 8.054, 5.977], [8.106, 8.828, 14.32], [2.78, 1.459, 6.338], [4.283, 0.23, 10.533], [8.992, 4.563, 5.732], [10.407, 1.361, 13.43], [10.44, 6.802, 5.741], [5.248, 10.081, 12.954], [10.389, 5.257, 6.214], [1.958, 8.248, 9.71], [3.793, 6.082, 8.351], [0.592, 7.521, 10.122], [9.573, 3.693, 9.862], [7.468, 0.621, 10.984], [3.939, 5.173, 5.238], [8.042, 10.459, 7.729], [7.034, 8.044, 7.606], [0.086, 0.824, 7.665], [4.993, 6.322, 7.308], [9.786, 8.22, 6.1], [7.77, 4.099, 6.722], [8.581, 8.682, 9.852], [9.235, 4.966, 8.941], [5.225, 9.951, 9.455], [6.305, 4.276, 6.063], [5.329, 0.082, 6.344], [9.923, 2.289, 10.528], [7.97, 1.132, 6.617], [10.423, 5.112, 7.849], [10.007, 2.264, 12.139], [8.676, 1.941, 20.048], [0.138, 1.963, 18.44], [5.847, 7.076, 24.73], [10.092, 3.788, 21.161], [4.579, 3.52, 21.19], [9.942, 10.387, 21.153], [5.375, 8.636, 19.127], [4.51, 0.206, 21.203], [8.609, 1.825, 22.968], [1.889, 8.822, 24.357], [4.476, 0.073, 23.258], [3.883, 0.468, 18.326], [9.723, 3.575, 23.257], [5.626, 5.125, 20.651], [5.888, 5.319, 22.774], [2.635, 8.24, 17.837], [4.58, 4.766, 13.957], [0.255, 5.415, 19.34], [8.289, 7.071, 24.783], [3.037, 0.072, 24.781], [3.36, 5.323, 22.969], [5.085, 7.197, 12.116], [0.596, 7.074, 24.729], [1.81, 0.272, 20.294], [5.847, 3.572, 24.732], [0.639, 8.821, 22.772], [3.037, 3.572, 24.785], [1.889, 5.322, 24.357], [8.288, 0.072, 24.781], [7.141, 8.821, 24.358], [7.256, 3.945, 20.838], [1.889, 1.82, 24.357], [9.825, 7.23, 21.121], [0.637, 5.323, 22.771], [2.015, 3.022, 20.353], [0.565, 8.746, 20.673], [4.828, 7.105, 21.179], [3.36, 1.824, 22.968], [8.611, 8.822, 22.968], [8.609, 5.324, 22.967], [6.888, 1.883, 20.877], [5.683, 1.923, 19.354], [10.22, 10.253, 13.287], [6.291, 1.571, 11.602], [8.288, 3.574, 24.784], [5.887, 1.814, 22.775], [3.707, 7.377, 19.409], [0.637, 1.814, 22.773], [8.788, 2.372, 18.011], [8.386, 4.314, 18.433], [7.14, 1.821, 24.359], [8.846, 5.198, 20.064], [6.011, 0.113, 18.434], [1.372, 4.912, 20.75], [0.267, 1.705, 20.39], [6.491, 8.422, 20.778], [4.474, 3.574, 23.261], [3.492, 1.403, 20.054], [3.037, 7.072, 24.782], [5.888, 8.82, 22.774], [1.36, 9.709, 16.808], [9.726, 0.073, 23.256], [7.14, 5.322, 24.359], [3.36, 8.822, 22.968], [0.597, 3.574, 24.727], [4.475, 7.074, 23.258], [5.847, 0.074, 24.73], [0.596, 0.073, 24.729], [9.884, 6.836, 16.058], [6.365, 9.772, 14.676], [7.062, 10.269, 20.38], [9.726, 7.073, 23.256], [7.775, 0.714, 17.831], [0.564, 8.669, 18.612], [8.143, 7.705, 17.317], [8.219, 1.939, 15.089], [3.546, 10.119, 16.309], [5.456, 4.174, 11.896], [9.753, 4.922, 13.508], [5.744, 10.323, 16.478], [2.453, 5.923, 15.298], [5.027, 4.474, 12.924], [7.269, 6.589, 20.318], [1.475, 8.905, 17.74], [2.101, 7.138, 20.57], [7.379, 1.174, 14.548], [2.429, 6.754, 14.47], [3.731, 8.348, 13.324], [9.012, 7.273, 16.681], [0.401, 4.904, 13.668], [8.609, 4.932, 13.34], [8.001, 2.734, 16.032], [4.836, 8.532, 15.043], [4.342, 5.592, 19.121], [9.485, 1.937, 14.667]]}, "structure_after_r2SCAN": {"cell_angstrom": [10.5, 10.5, 30.0], "elements": "O O O O Si O O Si O O O Si O O Si O O Si O O O O O O O O O O Si O Si O Si O O Si O Si O O O O Si O Si O O Si O O Si Si Si O O Si O O O O O Si Si O Si Si O Si Si Si O O O O O O O O O O O Hf Hf O Hf Hf O O O O O O O O O O O O O Hf O Hf O Hf O O O Hf O O O O Hf O O O O O Hf O Hf O Hf Hf Hf Hf Hf Hf Hf Hf O O O Hf Hf O O Hf O O O Hf O Hf O O O C Lu O C O C C O C O O O Lu C O O O O O O", "tags": "10111101010011110011001101001001100010001001010101010111000000010100100111211111222121211122212122222212121112221111221211211111212212222222111211111111111111111111111", "positions_angstrom": [[0.893, 1.805, 9.923], [8.316, 8.392, 5.394], [3.855, 1.804, 12.707], [3.715, 1.151, 15.283], [2.937, 1.058, 13.885], [2.369, 5.178, 16.076], [6.318, 6.711, 5.215], [4.947, 0.911, 11.949], [1.421, 1.264, 5.469], [6.775, 10.296, 9.871], [6.534, 1.057, 5.894], [5.37, 5.598, 5.907], [5.127, 8.396, 9.634], [4.319, 5.875, 9.86], [9.575, 7.581, 10.53], [1.512, 1.845, 13.901], [9.181, 1.003, 5.535], [1.27, 0.757, 8.766], [7.947, 10.165, 12.208], [8.789, 1.289, 10.296], [0.269, 9.429, 5.67], [5.67, 9.144, 5.702], [9.533, 8.001, 12.119], [2.855, 7.522, 8.549], [2.613, 5.385, 7.51], [2.988, 8.015, 11.024], [7.86, 4.992, 8.071], [8.038, 2.604, 7.252], [9.064, 9.293, 12.994], [3.978, 0.631, 5.67], [2.709, 4.539, 6.126], [9.04, 6.129, 10.067], [4.487, 7.318, 10.676], [3.137, 3.019, 6.423], [5.168, 0.045, 7.967], [8.206, 8.943, 8.294], [1.541, 9.794, 9.453], [0.126, 0.5, 6.053], [1.202, 4.577, 5.534], [2.591, 0.856, 7.839], [2.619, 10.047, 13.454], [9.595, 8.329, 7.716], [6.825, 8.054, 5.977], [8.255, 8.866, 14.334], [2.78, 1.459, 6.338], [4.338, 0.307, 10.539], [8.992, 4.563, 5.732], [10.527, 1.473, 13.468], [10.44, 6.802, 5.741], [5.356, 10.164, 12.935], [10.389, 5.257, 6.214], [1.989, 8.254, 9.714], [3.793, 6.082, 8.351], [0.619, 7.514, 10.093], [9.569, 3.687, 9.857], [7.513, 0.642, 11.008], [3.939, 5.173, 5.238], [8.042, 10.459, 7.729], [7.034, 8.044, 7.606], [0.086, 0.824, 7.665], [4.993, 6.322, 7.308], [9.786, 8.22, 6.1], [7.77, 4.099, 6.722], [8.594, 8.687, 9.852], [9.235, 4.966, 8.941], [5.257, 9.992, 9.47], [6.305, 4.276, 6.063], [5.329, 0.082, 6.344], [9.99, 2.325, 10.569], [7.97, 1.132, 6.617], [10.423, 5.112, 7.849], [10.135, 2.388, 12.18], [9.49, 1.763, 20.157], [0.932, 1.744, 18.543], [6.726, 6.931, 24.895], [10.921, 3.642, 21.303], [5.447, 3.336, 21.333], [10.806, 10.25, 21.312], [6.192, 8.504, 19.273], [5.41, 0.119, 21.361], [9.488, 1.68, 23.132], [2.768, 8.677, 24.521], [5.354, -0.072, 23.422], [4.654, 0.446, 18.532], [10.602, 3.43, 23.422], [6.48, 4.974, 20.815], [6.766, 5.174, 22.939], [3.416, 8.158, 18.088], [5.025, 5.181, 14.294], [1.068, 5.281, 19.466], [9.168, 6.926, 24.947], [3.916, -0.072, 24.946], [4.239, 5.178, 23.134], [5.145, 7.216, 12.096], [1.475, 6.93, 24.893], [2.672, 0.195, 20.483], [6.726, 3.427, 24.897], [1.518, 8.676, 22.936], [3.916, 3.427, 24.949], [2.768, 5.177, 24.521], [9.167, -0.073, 24.945], [8.02, 8.676, 24.522], [8.094, 3.782, 20.976], [2.768, 1.675, 24.521], [10.677, 7.092, 21.303], [1.516, 5.178, 22.935], [2.836, 2.924, 20.49], [1.394, 8.587, 20.856], [5.68, 6.972, 21.335], [4.239, 1.679, 23.133], [9.49, 8.677, 23.132], [9.488, 5.179, 23.131], [7.703, 1.691, 21.017], [6.602, 1.773, 19.434], [10.248, 10.386, 13.271], [6.368, 1.647, 11.587], [9.167, 3.429, 24.949], [6.766, 1.67, 22.939], [4.551, 7.229, 19.579], [1.516, 1.669, 22.937], [9.554, 2.097, 18.141], [9.226, 4.069, 18.537], [8.019, 1.676, 24.523], [9.66, 4.986, 20.144], [6.794, -0.049, 18.505], [2.181, 4.806, 20.886], [1.1, 1.572, 20.505], [7.339, 8.281, 20.912], [5.353, 3.429, 23.425], [4.336, 1.346, 20.273], [3.916, 6.927, 24.947], [6.767, 8.675, 22.939], [1.994, 9.306, 16.856], [10.604, -0.072, 23.42], [8.019, 5.177, 24.523], [4.239, 8.678, 23.132], [1.476, 3.43, 24.891], [5.354, 6.93, 23.422], [6.726, -0.071, 24.895], [1.475, -0.072, 24.893], [10.345, 7.111, 16.016], [6.579, 9.905, 14.621], [7.9, 10.112, 20.534], [10.604, 6.928, 23.42], [8.604, 0.386, 17.934], [1.306, 8.461, 18.801], [8.676, 7.69, 17.521], [8.425, 1.937, 15.252], [4.082, 10.142, 16.606], [6.058, 4.4, 12.371], [9.674, 5.148, 13.819], [6.313, 10.261, 16.573], [2.474, 5.988, 15.27], [5.543, 4.803, 13.321], [8.105, 6.424, 20.424], [2.191, 8.65, 17.899], [2.944, 6.976, 20.741], [7.564, 1.297, 14.576], [2.567, 6.83, 14.462], [3.868, 8.437, 13.328], [9.509, 7.415, 16.758], [0.326, 5.137, 13.655], [8.524, 5.152, 13.988], [8.245, 2.484, 16.348], [4.977, 8.754, 15.074], [5.158, 5.444, 19.306], [9.664, 2.053, 14.764]]}, "run_times": ["melt and quench of 2 cells with the learned potential PET-MAD, 64 runs (167 atoms): 2,391 to 5,762 s each on 4 vCPUs (AMD EPYC, Intel Xeon).", "r²SCAN relaxation, 122 runs (167 atoms): 195 to 1,183 s each on 16 vCPUs (AMD EPYC, Intel Xeon).", "HSE06 single point, 4 runs (167 atoms): 502 to 599 s each on 16 vCPUs (AMD EPYC).", "r²SCAN relaxation (167 atoms): 534 s on 16 vCPUs (AMD EPYC)."]}